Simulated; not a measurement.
{"property": "core-level binding energies and their shifts (XPS)", "surface": "bare cubic TaN(100), distorted", "species": "AlMe2(OiPr) (isopropoxodimethylaluminium), adsorbed whole. Its O is bonded to 1 Ta of the surface; its Al is bonded to 1 N of the surface; 1 of its C is bonded to 1 Ta of the surface; 1 of its H is bonded to 1 Ta of the surface.", "series": ["Core levels after adsorption of compounds of Al on bare cubic TaN(100), distorted, changing the ligands"], "slab": "The slab was cut from the bulk crystal, with 3 atomic layers. The lowest is held at the bulk's places. The best arrangements from annealing with the learned potential PET-MAD-S were at most 0.01 eV lower in DFT. Here its cell has 48 Ta, 48 N, Al, 5 C, 13 H and O in all, on 1.54 nm², which makes 0.65 of the added species per nm². Real cubic TaN has vacancies. This perfect, thin slab distorts, which lifts one top N in four and lowers the energy by about 0.17 eV for each top Ta. That pattern is this cell's, not a measured one, and an adsorbate can change it. The clean face is metastable, as a rearranged form of a slab of 64 atoms lies about 0.9 eV lower in r²SCAN+rVV10.", "definition": "A binding energy is the energy that takes one electron out of that atom's core shell, with the other electrons relaxed and the nuclei held, as in the main line of an X-ray photoelectron spectrum (XPS). It counts from the Fermi level. For a shift from a gas, the clean face's work function is added. A shift is this line less the other, so that a positive one is a higher binding energy. Its initial-state part is the change in the depth of the shell's Kohn–Sham level without a hole, and its final-state part is the rest, which is negative where the hole is better screened. Satellites, multiplets and vibrations are left out.", "method": "Plane-wave PAW DFT in VASP 6.6.1, in r²SCAN, RPBE and PBEsol, all on that one structure, with a cutoff of 450 eV, real-space projectors, Gaussian smearing of 0.15 eV, a Γ-centred 3×3 mesh, and the Coulomb kernel cut off across the vacuum. The PAW files are Ta_pv, N_GW, Al_GW, C, H and O. Each energy is the difference of two self-consistent total energies, with and without the hole (ΔSCF). The hole is spherical and has no spin, and the rest of the core is frozen. The runs have no spin. The electron goes to the Fermi level. Our own classical correction, for a charge and its mirror image with the calculated dipole, takes out the repulsion of the hole's periodic images. Charges are Bader's, from critic2, and count the hole's own. They're only a rough guide to a shift, since a hole makes its atom's basin swell, and the border between two atoms of one element moves easily. So a species' gain of Bader electrons overstates what the hole draws from the slab, most of all where its atom is bonded to the surface. A bond here is a distance within about 0.4 Å of the sum of two covalent radii.", "scale": "The calculation gives only differences, so each functional is made to match one measured line of each element, which no shift depends on: Al 2p3/2 at 72.7 eV from the Fermi level in aluminium (as given by Preobrajenski et al., 2021); O 1s at 539.9 eV in H2O gas (as given by Ozaki et al., 2016); C 1s at 290.84 eV in CH4 gas (as given by Wang and Chong, 2025); Ta 4f7/2 at 21.6 eV from the Fermi level in tantalum (as given by the X-Ray Data Booklet); N 1s at 405.52 eV in NH3 gas (as given by Jana and Herbert, 2023).", "known_errors": "Our lab check was on faces of metals, clean and with atoms or small molecules. r²SCAN missed 19 measured shifts of the substrate's own top atoms by 0.07 eV on average, or 20% of their mean size (RPBE by 0.06 eV and PBEsol by 0.06 eV), and by 0.1 at most, and had the right sign in 15 of the 15 of 0.2 eV or more. It missed 34 binding energies by 0.20 eV on average, or 0.05% (RPBE by 0.26 eV and PBEsol by 0.27 eV), and by 0.7 at most. In a change of those from one species or surface to another it missed by 0.29 eV, or 23% of the changes' mean size. That met our own marks. It had no case like this one, with such a species on this sort of substrate, so these values' errors may be larger. The scale of Al and Ta is set in a metallic crystal, and carries over to other materials less well. On such scales r²SCAN's binding energies of gases were off from measurements by -0.1 to +0.1 eV for Sn, -1.2 to -0.3 eV for Ti, -1.1 to -0.3 eV for Cr, +0.3 to +0.4 eV for Fe and +0.2 to +0.9 eV for Co (at most 0.3%), and no other element was tested. A distance between such a line and another element's has that error too, and shifts between like compounds should be surer. On the molecules by which we chose the PAW files, r²SCAN's shifts differed on average from those of all-electron PySCF, whose whole core relaxes, by 0.15 eV for Al (6%; 6 molecules; 0.09 eV in the final-state part alone), 0.03 eV for O (2%; 8 molecules; 0.05 eV in the final-state part alone), 0.05 eV for C (1%; 10 molecules; 0.03 eV in the final-state part alone), 0.19 eV for Ta (6%; 3 molecules; 0.07 eV in the final-state part alone) and 0.04 eV for N (1%; 8 molecules; 0.02 eV in the final-state part alone). In tests on Al, Cu or Ru, a line moved by 0.02 eV on average and 0.07 at most with the holes twice as far apart, at the same coverage (6 holes, in PBEsol); by 0.01 eV on average and 0.02 at most with a finer k-mesh (6 holes, in PBEsol); by 0.04 eV on average and 0.14 at most with a cutoff of 600 eV and exact projectors (6 holes, in r²SCAN). At the top of a tall species the holes' distance moved one by 0.11 eV. No thicker slab of a metal was tested. No shift of a surface species from a free molecule was checked against measurements, and such a one also has the error of the face's vacuum level. The lines are for this coverage, and include the field of the species in the other cells. In three PBEsol tests outside metals, a quarter of the coverage moved a line by 0.14 to 0.37 eV, or 14 to 27% of the species' change to the vacuum level. A line also depends on its structure: bonds 0.02 Å shorter moved one molecule's Hf 4f by 0.22 eV.", "substrate": {"about": "Its own lines are of a hole in a supercell of 128 atoms of the bulk crystal, at the slab's calculated lattice. The scales' crystals have lattices of their own, so even a pure metal's line can differ a little from the one that sets its scale.", "doubt": "Ta's levels in the clean slab's middle lie 0.8 eV higher than the bulk's, from the Fermi level in r²SCAN. So the slab is probably too thin, or too distorted, and its lines and shifts may be off by as much.", "binding_energy_eV": {"Ta 4f7/2": {"r²SCAN": 24.02, "RPBE": 23.92, "PBEsol": 23.89}, "N 1s": {"r²SCAN": 398.42, "RPBE": 398.45, "PBEsol": 398.64}}, "clean_face's_work_function_eV": {"r²SCAN": 3.28, "RPBE": 3.18, "PBEsol": 3.49}, "work_function_with_the_species_in_r²SCAN_eV": 3.04}, "lines": [{"line": "Al 2p3/2", "atom": "Al1", "which_is": "Al in AlMe2(OiPr), bonded to O and 2 C, and to N of the surface", "atoms_like_it_with_itself": 1, "bond_lengths_ang": {"O": [1.82], "C": [1.95, 2.02], "surface N": [1.87]}, "height_over_the_clean_face's_outermost_heavy_atom_ang": 2.0, "binding_energy_eV": {"r²SCAN": 74.1, "RPBE": 74.06, "PBEsol": 73.88}, "shifts": [{"from": "free AlMe2(OiPr)'s Al bonded to O and 2 C", "eV": {"r²SCAN": -2.06, "RPBE": -2.11, "PBEsol": -2.01}, "initial-state_part_in_r²SCAN_eV": 0.17, "final-state_part_in_r²SCAN_eV": -2.23}], "in_r²SCAN": {"bader_charge_without_and_with_the_hole_e": [2.36, 2.53], "species'_gain_of_bader_electrons_with_the_hole": 0.47, "correction_for_the_hole's_images_already_included_eV": -0.04}}, {"line": "O 1s", "atom": "O2", "which_is": "O in AlMe2(OiPr), bonded to C and Al, and to Ta of the surface", "atoms_like_it_with_itself": 1, "bond_lengths_ang": {"C": [1.44], "Al": [1.82], "surface Ta": [2.14]}, "height_over_the_clean_face's_outermost_heavy_atom_ang": 1.6, "binding_energy_eV": {"r²SCAN": 532.76, "RPBE": 532.67, "PBEsol": 532.74}, "shifts": [{"from": "free AlMe2(OiPr)'s O bonded to C and Al", "eV": {"r²SCAN": -0.76, "RPBE": -0.84, "PBEsol": -0.69}, "initial-state_part_in_r²SCAN_eV": 1.37, "final-state_part_in_r²SCAN_eV": -2.13}], "in_r²SCAN": {"bader_charge_without_and_with_the_hole_e": [-1.35, -0.8], "species'_gain_of_bader_electrons_with_the_hole": 0.32, "correction_for_the_hole's_images_already_included_eV": -0.04}}, {"line": "C 1s", "atom": "C3", "which_is": "C in AlMe2(OiPr), bonded to 3 H and Al, and to Ta of the surface", "atoms_like_it_with_itself": 1, "bond_lengths_ang": {"H": [1.1, 1.1, 1.1], "Al": [2.02], "surface Ta": [2.59]}, "height_over_the_clean_face's_outermost_heavy_atom_ang": 2.0, "binding_energy_eV": {"r²SCAN": 284.66, "RPBE": 284.65, "PBEsol": 284.6}, "shifts": [{"from": "free AlMe2(OiPr)'s C bonded to 3 H and Al (the one at 289.62 eV in r²SCAN, 1.95 Å from its heavy neighbour)", "eV": {"r²SCAN": -1.68, "RPBE": -1.78, "PBEsol": -1.63}, "initial-state_part_in_r²SCAN_eV": 0.61, "final-state_part_in_r²SCAN_eV": -2.29}], "in_r²SCAN": {"bader_charge_without_and_with_the_hole_e": [-0.64, -1.42], "species'_gain_of_bader_electrons_with_the_hole": 0.36, "correction_for_the_hole's_images_already_included_eV": -0.03}}, {"line": "C 1s", "atom": "C4", "which_is": "C in AlMe2(OiPr), bonded to H, O and 2 C", "atoms_like_it_with_itself": 1, "bond_lengths_ang": {"H": [1.09], "O": [1.44], "C": [1.52, 1.52]}, "height_over_the_clean_face's_outermost_heavy_atom_ang": 2.4, "doubt": "With a hole in every cell the work function is under 2 eV, so the species probably draws too many electrons. In one such test, putting the holes twice as far apart cut those by 30%, and the line by 0.11 eV.", "binding_energy_eV": {"r²SCAN": 287.44, "RPBE": 287.33, "PBEsol": 287.26}, "shifts": [{"from": "free AlMe2(OiPr)'s C bonded to H, O and 2 C", "eV": {"r²SCAN": -1.18, "RPBE": -1.28, "PBEsol": -1.19}, "initial-state_part_in_r²SCAN_eV": 0.71, "final-state_part_in_r²SCAN_eV": -1.89}], "in_r²SCAN": {"bader_charge_without_and_with_the_hole_e": [0.56, -0.57], "species'_gain_of_bader_electrons_with_the_hole": 0.36, "correction_for_the_hole's_images_already_included_eV": -0.06}}, {"line": "C 1s", "atom": "C5", "which_is": "C in AlMe2(OiPr), bonded to 3 H and Al", "atoms_like_it_with_itself": 1, "bond_lengths_ang": {"H": [1.09, 1.09, 1.1], "Al": [1.95]}, "height_over_the_clean_face's_outermost_heavy_atom_ang": 3.6, "doubt": "With a hole in every cell the work function is under 2 eV, so the species probably draws too many electrons. In one such test, putting the holes twice as far apart cut those by 30%, and the line by 0.11 eV.", "binding_energy_eV": {"r²SCAN": 284.77, "RPBE": 284.75, "PBEsol": 284.68}, "shifts": [{"from": "free AlMe2(OiPr)'s C bonded to 3 H and Al", "eV": {"r²SCAN": -1.49, "RPBE": -1.59, "PBEsol": -1.47}, "initial-state_part_in_r²SCAN_eV": 0.05, "final-state_part_in_r²SCAN_eV": -1.54}], "in_r²SCAN": {"bader_charge_without_and_with_the_hole_e": [-0.63, -1.39], "species'_gain_of_bader_electrons_with_the_hole": 0.4, "correction_for_the_hole's_images_already_included_eV": -0.1}}, {"line": "C 1s", "atom": "C6", "which_is": "C in AlMe2(OiPr), bonded to 3 H and C", "atoms_like_it_with_itself": 2, "bond_lengths_ang": {"H": [1.09, 1.09, 1.09], "C": [1.52]}, "height_over_the_clean_face's_outermost_heavy_atom_ang": 3.2, "doubt": "With a hole in every cell the work function is under 2 eV, so the species probably draws too many electrons. In one such test, putting the holes twice as far apart cut those by 30%, and the line by 0.11 eV.", "binding_energy_eV": {"r²SCAN": 285.95, "RPBE": 285.89, "PBEsol": 285.74}, "shifts": [{"from": "free AlMe2(OiPr)'s C bonded to 3 H and C", "eV": {"r²SCAN": -1.07, "RPBE": -1.18, "PBEsol": -1.09}, "initial-state_part_in_r²SCAN_eV": 0.62, "final-state_part_in_r²SCAN_eV": -1.69}], "in_r²SCAN": {"bader_charge_without_and_with_the_hole_e": [-0.04, -1.14], "species'_gain_of_bader_electrons_with_the_hole": 0.37, "range_of_the_like_atoms'_initial-state_shifts_from_this_one_eV": [0.0, 0.18], "correction_for_the_hole's_images_already_included_eV": -0.08}}, {"line": "Ta 4f7/2", "atom": "Ta7", "which_is": "surface Ta bonded to 5 N and H, and to C of the species", "atoms_like_it_with_itself": 1, "bond_lengths_ang": {"N": [2.23, 2.23, 2.27, 2.32, 2.34], "H": [2.31], "species C": [2.59]}, "height_over_the_clean_face's_outermost_heavy_atom_ang": -0.6, "binding_energy_eV": {"r²SCAN": 23.87, "RPBE": 23.74, "PBEsol": 23.71}, "shifts": [{"from": "the substrate's own line", "eV": {"r²SCAN": -0.15, "RPBE": -0.18, "PBEsol": -0.18}, "initial-state_part_in_r²SCAN_eV": -0.24, "final-state_part_in_r²SCAN_eV": 0.09}], "in_r²SCAN": {"bader_charge_without_and_with_the_hole_e": [1.71, 1.2], "correction_for_the_hole's_images_already_included_eV": 0.0}}, {"line": "N 1s", "atom": "N8", "which_is": "surface N bonded to 4 Ta, and to Al of the species", "atoms_like_it_with_itself": 1, "bond_lengths_ang": {"Ta": [2.14, 2.14, 2.32, 2.35], "species Al": [1.87]}, "height_over_the_clean_face's_outermost_heavy_atom_ang": 0.3, "binding_energy_eV": {"r²SCAN": 397.71, "RPBE": 397.75, "PBEsol": 397.93}, "shifts": [{"from": "the substrate's own line", "eV": {"r²SCAN": -0.72, "RPBE": -0.7, "PBEsol": -0.71}, "initial-state_part_in_r²SCAN_eV": -0.93, "final-state_part_in_r²SCAN_eV": 0.21}], "in_r²SCAN": {"bader_charge_without_and_with_the_hole_e": [-1.82, -1.51], "correction_for_the_hole's_images_already_included_eV": 0.0}}, {"line": "Ta 4f7/2", "atom": "Ta9", "which_is": "surface Ta bonded to 5 N, and to O of the species", "atoms_like_it_with_itself": 1, "bond_lengths_ang": {"N": [2.24, 2.25, 2.27, 2.3, 2.35], "species O": [2.14]}, "height_over_the_clean_face's_outermost_heavy_atom_ang": -0.6, "binding_energy_eV": {"r²SCAN": 24.01, "RPBE": 23.86, "PBEsol": 23.83}, "shifts": [{"from": "the substrate's own line", "eV": {"r²SCAN": -0.02, "RPBE": -0.06, "PBEsol": -0.07}, "initial-state_part_in_r²SCAN_eV": -0.15, "final-state_part_in_r²SCAN_eV": 0.13}], "in_r²SCAN": {"bader_charge_without_and_with_the_hole_e": [1.84, 1.33], "correction_for_the_hole's_images_already_included_eV": 0.0}}], "agreement_of_the_functionals": {"shifts_whose_sign_they_agree_on": 8, "shifts_whose_sign_they_disagree_on": 0, "other_shifts_within_0.1_eV_of_zero_in_one_or_more": 1, "their_mean_span": "0.09 eV, or 9% of the shifts' mean size"}, "clean_face's_top_atoms'_binding_energies_in_r²SCAN_eV": ["N bonded to 5 Ta, 0.0 Å deep: 397.65", "Ta bonded to 5 N, 0.7 Å deep: 23.85", "N bonded to 5 Ta, 0.6 Å deep: 397.33"], "structure": {"about": "In Å, with z along the outward normal. The atoms with lines are numbered, and the rest of the species and the slab's nearest atoms follow.", "cell_ang": [[12.409, 0.0, 0.0], [0.0, 12.409, 0.0], [0.0, 0.0, 20.0]], "atoms": ["Al1 0.00 0.00 0.00", "O2 -1.01 -1.46 -0.40", "C3 -1.13 1.67 0.01", "C4 -1.74 -2.35 0.47", "C5 1.07 -0.11 1.63", "C6 -0.77 -3.25 1.21", "Ta7 -0.84 1.42 -2.55", "N8 0.76 -0.03 -1.71", "Ta9 -0.86 -1.50 -2.53", "H 1.72 0.77 1.72", "H 1.72 -0.99 1.63", "H 0.47 -0.15 2.55", "H -0.49 2.39 0.53", "H -1.87 1.29 0.74", "H -1.77 2.30 -0.63", "C -2.62 -1.54 1.40", "H -3.23 -2.20 2.02", "H -3.29 -0.89 0.82", "H -2.02 -0.91 2.06", "H -2.37 -2.96 -0.18", "H -0.12 -3.78 0.50", "H -0.14 -2.68 1.89", "H -1.32 -4.00 1.80", "Ta 2.02 -1.48 -2.64", "Ta 2.03 1.41 -2.64", "N -2.50 3.07 -2.56", "N -1.02 1.33 -4.77", "N 0.63 3.08 -2.33", "N 0.64 -3.15 -2.36", "N -1.01 -1.40 -4.78", "N -2.58 -0.03 -2.54", "N -2.49 -3.13 -2.55", "Ta 0.63 -0.04 -4.62", "Ta 0.43 3.06 -4.66", "Ta 0.43 -3.13 -4.68", "N 3.69 -0.03 -2.52", "Ta -2.29 -3.13 -4.71", "Ta -2.30 3.07 -4.71", "Ta -2.73 -0.03 -4.71", "Ta -4.21 1.59 -2.66", "Ta -0.84 4.72 -2.65", "Ta -0.83 -4.78 -2.65", "Ta -4.20 -1.65 -2.66", "Ta -4.19 -4.62 -2.66", "N 0.58 -6.24 -1.93"]}, "run_times": ["the ground state of a slab in VASP, in PBEsol and then RPBE and then r²SCAN (116 atoms): 2,668 s on 16 vCPUs (Intel Xeon).", "a core hole of a slab in VASP, in PBEsol and then RPBE and then r²SCAN, 9 runs (116 atoms): 1,762 to 3,504 s each on 16 vCPUs (AMD EPYC, Intel Xeon)."]}